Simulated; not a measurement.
{"formula": "La5Ag2Si2", "space_group": "Cmce", "property": "orbital make-up of the electronic states", "method": {"name": "r²SCAN, with Löwdin's projections of the states", "program": "our DFT code", "known_error": "In our tests on 61 crystals, our DFT code and VASP agreed within 0.05 eV on a centre and 1 point on a share nine times in ten, but another choice of orbitals often changes a share by 10 to 60% of itself, and typically moves a centre by 0.1 eV, or by 0.3 for an early metal's d and 0.7 for a metal's p."}, "notes": ["Our DFT code projects the states on free atoms' orbitals, made orthogonal by Löwdin's method, and our own script averages over energy, so counts and shares are approximate.", "A shell's centre is the mean energy of the middle 80% of its filled states, over all its element's atoms, and its marks are the means around their 10% and 90% points. Its count includes its share of the bonds, so a formally empty shell has one too.", "Energies are from the Fermi level, and states are counted down to −12 eV, or −17 for La 5d and Si 3p. A shell may have gaps between its marks, so its centre is a mean and needn't be a level. Weight in a distant band can pull a mark far out, and the centre too.", "Densities of states are of both spins, and are converged to about 5%, except beside narrow peaks and in dips. Those at the Fermi level are averaged over about 0.1 eV, so beside a steep edge they take in its tail.", "The rest of the states lies in shells that aren't named, such as most elements' outer s, or in no orbital, as between the atoms. Most metals' empty p shells aren't projected on, so their neighbours' counts and shares take in part of that weight.", "The d shell of La is wide enough to take in part of the neighbours' states, so its weight in the filled states and at the Fermi level can be too high.", "The f shell of La is empty in the free atom, so its count is mixed in from other states, and its weight in the filled states and at the Fermi level depends much on the projection."], "caution": "The crystal's structure or ground state is in some doubt; see the notes after the results.", "values": {"filled_shells": {"La 5d": {"electrons_per_atom": 2.2, "centre_eV": -1.53, "lower_mark_eV": -5.0, "upper_mark_eV": -0.2}, "La 4f": {"electrons_per_atom": 0.1, "centre_eV": -1.35, "lower_mark_eV": -4.6, "upper_mark_eV": -0.1}, "Ag 4d": {"electrons_per_atom": 9.7, "centre_eV": -5.09, "lower_mark_eV": -5.2, "upper_mark_eV": -4.9}, "Si 3p": {"electrons_per_atom": 2.9, "centre_eV": -2.05, "lower_mark_eV": -4.0, "upper_mark_eV": -0.8}}, "states_at_the_fermi_level_per_eV_per_atom": 1.0, "mean_states_per_eV_per_atom_in_ranges_from_the_fermi_level": {"−1.5 to 0 eV": 0.76, "−0.3 to 0 eV": 1.13, "0 to 0.3 eV": 0.98, "0 to 1.5 eV": 0.99}, "shares_at_the_fermi_level_percent": {"La 5d": 74, "Si 3p": 6, "La 4f": 6, "Ag 4d": 1, "the rest": 13}, "states_at_the_fermi_level_per_eV_per_atom_of_its_element": {"La 5d": 1.33, "La 4f": 0.1, "Ag 4d": 0.061, "Si 3p": 0.26}}, "structure": {"cell": {"a": 16.35, "b": 8.004, "c": 7.921}, "sites": [["La", "4a", 0, 0, 0], ["La", "16g", 0.1319, 0.1825, 0.322], ["Ag", "8d", 0.2135, 0, 0], ["Si", "8f", 0, 0.1106, 0.6105]], "relaxed_in": "r²SCAN", "starting_structure": "a calculated one from the Alexandria database"}, "ground_state": {"method": "r²SCAN", "program": "our DFT code", "energy_above_hull_meV_per_atom": 43, "magnetic_order": "antiferromagnetic", "kind_of_order_is_decided_in_this_method": false}, "notes_on_the_results": {"notes": ["Within 1.5 eV of the Fermi level the density of states, per eV and atom and averaged over about 0.1 eV, is highest (1.63) at the upper end of that range. Within 1.5 eV of the Fermi level it is lowest (0.34) at −1.05 eV.", "The remaining notes are on the crystal's structure and ground state.", "The magnetic order is undecided, since the lowest states are too close to rank with confidence. DFT often gives a metal weak moments that the real one lacks, so this one's may not be real."]}, "run_times": {"this_property": ["Our DFT code, r²SCAN single point with density of states (36 atoms, 75 k-points, 288-point k-mesh for the density of states, spin-polarised): 10 min on 16 vCPUs (AMD EPYC)."]}}